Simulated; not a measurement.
{"formula": "V12FeSi3", "space_group": "Pmmm", "property": "Bader charges", "method": {"name": "r²SCAN, with Bader's analysis of the density", "program": "our DFT code", "known_error": "In our tests on over 100 crystals, our DFT code's and VASP's mean charges of an element differed by 0.01 e in the median, and by about 0.3 e at most, in perchlorates, where our DFT code's match a calculation with all the electrons."}, "notes": ["A Bader charge is not an oxidation state: in a salt it's usually smaller, and in an alloy it also counts how the atoms share the space.", "Our own script averages the atoms' charges, and gives any maximum of the density on a bond between two like atoms of a non-metal or metalloid to those atoms.", "Electrons between the atoms, as in an electride, count as an atom's unless the density has a maximum there.", "The remaining notes are on the crystal's structure and ground state.", "r²SCAN puts the magnetic metals Cr, Fe and Co too low in energy beside many of their compounds, so one that has been made can seem unstable, most of all where that element is among its competing phases.", "r²SCAN can give a metal moments that are too large, or that the real one lacks, and can choose the wrong order."], "caution": "The crystal's structure or ground state is in some doubt; see the notes after the results.", "values": {"mean_charges_e": {"V": 0.49, "Fe": -1.4, "Si": -1.48}, "mean_basin_volumes_Å3": {"V": 11.2, "Fe": 15.9, "Si": 17.5}}, "structure": {"cell": {"a": 4.655, "b": 4.663, "c": 9.352}, "sites": [["V", "2m", 0, 0.2527, 0], ["V", "2n", 0, 0.2442, 0.5], ["V", "2s", 0.5, 0, 0.1177], ["V", "2s", 0.5, 0, 0.3702], ["V", "4x", 0.2525, 0.5, 0.2477], ["Fe", "1f", 0.5, 0.5, 0], ["Si", "1h", 0.5, 0.5, 0.5], ["Si", "2q", 0, 0, 0.2506]], "relaxed_in": "r²SCAN", "starting_structure": "a calculated one from the Alexandria database"}, "ground_state": {"method": "r²SCAN", "program": "our DFT code", "energy_above_hull_meV_per_atom": 3, "magnetic_order": "ferrimagnetic", "kind_of_order_is_decided_in_this_method": false}, "notes_on_the_results": {"notes": ["The remaining notes are on the crystal's structure and ground state.", "The magnetic order is undecided, since the lowest states are too close to rank with confidence."]}, "run_times": {"this_property": ["Our DFT code, r²SCAN single point with Bader charges (16 atoms, 448 k-points, spin-polarised): 95 s on 16 vCPUs (AMD EPYC)."]}}